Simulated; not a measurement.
{"formula": "Sc6PtTe2", "space_group": "P-62m", "property": "magnetic ground state among collinear orders", "method": {"name": "r²SCAN", "program": "dft", "known_error": "On metals with no moment on V to Ni or in an f shell in our tests, it told rightly whether a magnet has a net moment or is an antiferromagnet in 4 of 7, gave moments to 7 of 18 that have no magnetic order, and made weak magnets' moments several times too large. Its competing phases and elements may have used any of our builds. Put on one zero, their energies agreed within 0.13 meV per atom in nine of ten, but about one magnetic run in fifty ended in another state."}, "notes": ["The moments are spins alone, and a site's is that within a sphere whose radius is about 0.4 of its atom's shortest bond.", "A label such as Sc1 counts that element's sites, in the structure's order.", "The values with spin–orbit coupling rest on a further run, with no atom moved and the spins started along c. All the others leave it out."], "caution": "Some of these results are doubtful; see the notes after them.", "structure": {"cell": {"a": 7.791, "c": 3.806}, "sites": [["Sc", "3f", 0.3921, 0, 0], ["Sc", "3g", 0.7548, 0, 0.5], ["Pt", "1a", 0, 0, 0], ["Te", "2d", "1/3", "2/3", 0.5]], "relaxed_in": "r²SCAN", "starting_structure": "a calculated one from the Alexandria database"}, "values": {"magnetic_order": "ferromagnetic", "kind_of_order_is_decided_in_this_method": false, "net_moment_μB_per_formula_unit": 0.56, "magnetisation_T": 0.033, "site_moments_μB": {"Sc1": 0.05, "Sc2": 0.05}, "spin_polarisation_at_fermi_level_percent": -16, "with_spin_orbit": {"net_spin_moment_μB_per_formula_unit": 0.74}, "without_it_on_the_same_k_points": {"net_spin_moment_μB_per_formula_unit": 1.01}, "list_of_orders": [{"order": "parallel spins", "energy_meV_per_magnetic_atom": 0}, {"order": "no moments", "energy_meV_per_magnetic_atom": 0.7}]}, "ground_state": {"method": "r²SCAN", "program": "dft", "energy_above_hull_meV_per_atom": 15}, "notes_on_the_results": {"notes": ["By their coarse meshes of k-points, the list's energies can be several meV off.", "The polarisation is averaged over about 0.1 eV, and is negative since it favours the minority spin.", "The crystal lies 15 meV per atom above another structure of this formula, one built by analogy with a form of Sc₆PdTe₂, in space group Pnma.", "The magnetic order is undecided, since the lowest states are too close to rank with confidence. One of them has no moments, and the values are for another. The pairs that Te bridges at over 140° are Sc–Te–Sc at 5.73 Å (142°). DFT often gives a metal weak moments that the real one lacks, so this one's may not be real.", "This is the lowest state found from seven collinear starts. The list's distances and energies, per Sc, are from rougher runs with fewer k-points, on the structure relaxed from parallel spins. With the full k-points, and relaxed only where that promised a gain, the best other state lies 1.1 meV per Sc higher.", "Its states at the Fermi level have no value with spin–orbit coupling, since the ground state and the further runs with it and without it don't all have the same net moment, which may or may not be the coupling's doing."]}}